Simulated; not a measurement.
{"series": "Ions by the loss of Cl from MoFₙCl4, in the gas", "what_changes": "the number of F ligands, n", "about": "These values are gathered from the members' own records, and the series may have further members that aren't given here. A pair of members is compared in the methods that have both. The methods disagree on it if two put it in opposite orders, each by more than any stated margin, and it's otherwise too close to tell if one is within that margin. Signs are counted likewise. A percentage is null where the mean size is within the margin. Agreement between methods doesn't show that they're right.", "quantities": [{"quantity": "the threshold at 0 K of dissociative attachment, with the electron on what is lost, in eV", "methods_and_checks": ["A threshold is the least energy that an electron has to bring for the parts at rest, with no barrier or resonance calculated, and a negative one means that the step gives out energy. Single points in PySCF, in a triple-zeta basis with diffuse functions (quadruple zeta for CCSD(T)), on ωB97X-D3(BJ) structures, with a shared spin–orbit shift and, unless the value is vertical, zero-point energy. A member may never have been made. Each ion has the lowest form that any start reached. Other isomers weren't searched for, and may lie lower. Thresholds of attachment aren't checked against measurements."], "members": [{"member": "e⁻ + MoCl4 → MoCl3 + Cl⁻", "ωB97M-V": -0.28, "PBE0-D3(BJ)": -0.1, "r²SCAN-D4": 0.08, "B2GP-PLYP-D3(BJ)": -0.02, "CCSD(T)": -0.19}, {"member": "e⁻ + MoFCl4 → MoFCl3 + Cl⁻", "ωB97M-V": -1.66, "PBE0-D3(BJ)": -1.43, "r²SCAN-D4": -1.2, "B2GP-PLYP-D3(BJ)": -1.3, "CCSD(T)": -1.44}, {"member": "e⁻ + MoF2Cl4 → MoF2Cl3 + Cl⁻", "note": "ωB97M-V is 0.37 eV from CCSD(T) for this value, so the main value is unsure. CCSD(T) is unsure, since its triples move it by 0.69 eV for this value.", "ωB97M-V": -2.43, "PBE0-D3(BJ)": -2.05, "r²SCAN-D4": -1.66, "B2GP-PLYP-D3(BJ)": -1.79, "CCSD(T)": -2.06}], "agreement": {"margin": 0.05, "all methods": {"on_each_member's_sign": {"agree": 2, "disagree": 1}, "on_each_pair's_order": {"agree": 3, "disagree": 0}}, "PBE0-D3(BJ) against ωB97M-V": {"on_each_member's_sign": {"agree": 3, "disagree": 0}, "on_each_pair's_order": {"agree": 3, "disagree": 0}, "mean_difference": 0.263, "mean_absolute_difference_as_percent_of_the_mean_size": 18.1, "mean_absolute_difference_in_changes_between_members_as_percent_of_their_mean_size": 9.3}, "r²SCAN-D4 against ωB97M-V": {"on_each_member's_sign": {"agree": 2, "disagree": 1}, "on_each_pair's_order": {"agree": 3, "disagree": 0}, "mean_difference": 0.53, "mean_absolute_difference_as_percent_of_the_mean_size": 36.4, "mean_absolute_difference_in_changes_between_members_as_percent_of_their_mean_size": 19.1}, "B2GP-PLYP-D3(BJ) against ωB97M-V": {"on_each_member's_sign": {"agree": 2, "disagree": 0, "too_close_to_tell": 1}, "on_each_pair's_order": {"agree": 3, "disagree": 0}, "mean_difference": 0.42, "mean_absolute_difference_as_percent_of_the_mean_size": 28.8, "mean_absolute_difference_in_changes_between_members_as_percent_of_their_mean_size": 17.7}, "CCSD(T) against ωB97M-V": {"on_each_member's_sign": {"agree": 3, "disagree": 0}, "on_each_pair's_order": {"agree": 3, "disagree": 0}, "mean_difference": 0.227, "mean_absolute_difference_as_percent_of_the_mean_size": 15.6, "mean_absolute_difference_in_changes_between_members_as_percent_of_their_mean_size": 13.0}}}, {"quantity": "the threshold at 0 K of dissociative ionisation, in eV", "methods_and_checks": ["A threshold is the least energy that an electron has to bring for the parts at rest, with no barrier or resonance calculated, and a negative one means that the step gives out energy. Single points in PySCF, in a triple-zeta basis with diffuse functions (quadruple zeta for CCSD(T)), on ωB97X-D3(BJ) structures, with a shared spin–orbit shift and, unless the value is vertical, zero-point energy. A member may never have been made. Each ion has the lowest form that any start reached. Other isomers weren't searched for, and may lie lower. The check that follows covers only the members that are marked as within it. On 16 measured thresholds of dissociative ionisation (of halomethanes, three hydrides and three carbonyls), ωB97M-V is off by a mean of 0.25 eV (2.1%), which passes the limit of 3% that was set beforehand, as do its trends."], "members": [{"member": "e⁻ + MoCl4 → MoCl3⁺ + Cl + 2 e⁻", "ωB97M-V": 12.41, "PBE0-D3(BJ)": 12.4, "r²SCAN-D4": 12.43, "B2GP-PLYP-D3(BJ)": 12.34, "CCSD(T)": 12.32}, {"member": "e⁻ + MoFCl4 → MoFCl3⁺ + Cl + 2 e⁻", "ωB97M-V": 11.04, "PBE0-D3(BJ)": 11.05, "r²SCAN-D4": 11.11, "B2GP-PLYP-D3(BJ)": 11.0, "CCSD(T)": 11.03}, {"member": "e⁻ + MoF2Cl4 → MoF2Cl3⁺ + Cl + 2 e⁻", "ωB97M-V": 10.72, "PBE0-D3(BJ)": 10.83, "r²SCAN-D4": 10.94, "B2GP-PLYP-D3(BJ)": 10.84, "CCSD(T)": 10.8}], "agreement": {"margin": 0.05, "all methods": {"on_each_member's_sign": {"agree": 3, "disagree": 0}, "on_each_pair's_order": {"agree": 3, "disagree": 0}}, "PBE0-D3(BJ) against ωB97M-V": {"on_each_member's_sign": {"agree": 3, "disagree": 0}, "on_each_pair's_order": {"agree": 3, "disagree": 0}, "mean_difference": 0.0367, "mean_absolute_difference_as_percent_of_the_mean_size": 0.4, "mean_absolute_difference_in_changes_between_members_as_percent_of_their_mean_size": 7.1}, "r²SCAN-D4 against ωB97M-V": {"on_each_member's_sign": {"agree": 3, "disagree": 0}, "on_each_pair's_order": {"agree": 3, "disagree": 0}, "mean_difference": 0.103, "mean_absolute_difference_as_percent_of_the_mean_size": 0.9, "mean_absolute_difference_in_changes_between_members_as_percent_of_their_mean_size": 11.8}, "B2GP-PLYP-D3(BJ) against ωB97M-V": {"on_each_member's_sign": {"agree": 3, "disagree": 0}, "on_each_pair's_order": {"agree": 3, "disagree": 0}, "mean_difference": 0.00333, "mean_absolute_difference_as_percent_of_the_mean_size": 0.7, "mean_absolute_difference_in_changes_between_members_as_percent_of_their_mean_size": 11.2}, "CCSD(T) against ωB97M-V": {"on_each_member's_sign": {"agree": 3, "disagree": 0}, "on_each_pair's_order": {"agree": 3, "disagree": 0}, "mean_difference": -0.00667, "mean_absolute_difference_as_percent_of_the_mean_size": 0.5, "mean_absolute_difference_in_changes_between_members_as_percent_of_their_mean_size": 10.1}}}, {"quantity": "the threshold at 0 K of dissociative attachment, with the electron on what remains, in eV", "methods_and_checks": ["A threshold is the least energy that an electron has to bring for the parts at rest, with no barrier or resonance calculated, and a negative one means that the step gives out energy. Single points in PySCF, in a triple-zeta basis with diffuse functions (quadruple zeta for CCSD(T)), on ωB97X-D3(BJ) structures, with a shared spin–orbit shift and, unless the value is vertical, zero-point energy. A member may never have been made. Each ion has the lowest form that any start reached. Other isomers weren't searched for, and may lie lower. Thresholds of attachment aren't checked against measurements."], "members": [{"member": "e⁻ + MoCl4 → MoCl3⁻ + Cl", "ωB97M-V": 0.78, "PBE0-D3(BJ)": 1.03, "r²SCAN-D4": 1.35, "B2GP-PLYP-D3(BJ)": 1.09, "CCSD(T)": 0.85}, {"member": "e⁻ + MoFCl4 → MoFCl3⁻ + Cl", "note": "CCSD(T) is unsure, since its triples move it by 0.87 eV for this value.", "ωB97M-V": -0.84, "PBE0-D3(BJ)": -0.46, "r²SCAN-D4": -0.03, "B2GP-PLYP-D3(BJ)": -0.35, "CCSD(T)": -0.62}, {"member": "e⁻ + MoF2Cl4 → MoF2Cl3⁻ + Cl", "note": "ωB97M-V is 0.43 eV from CCSD(T) for this value, so the main value is unsure. CCSD(T) is unsure, since its triples move it by 1.25 eV for this value.", "ωB97M-V": -2.98, "PBE0-D3(BJ)": -2.4, "r²SCAN-D4": -1.71, "B2GP-PLYP-D3(BJ)": -2.12, "CCSD(T)": -2.55}], "agreement": {"margin": 0.05, "all methods": {"on_each_member's_sign": {"agree": 2, "disagree": 0, "too_close_to_tell": 1}, "on_each_pair's_order": {"agree": 3, "disagree": 0}}, "PBE0-D3(BJ) against ωB97M-V": {"on_each_member's_sign": {"agree": 3, "disagree": 0}, "on_each_pair's_order": {"agree": 3, "disagree": 0}, "mean_difference": 0.403, "mean_absolute_difference_as_percent_of_the_mean_size": 26.3, "mean_absolute_difference_in_changes_between_members_as_percent_of_their_mean_size": 8.8}, "r²SCAN-D4 against ωB97M-V": {"on_each_member's_sign": {"agree": 2, "disagree": 0, "too_close_to_tell": 1}, "on_each_pair's_order": {"agree": 3, "disagree": 0}, "mean_difference": 0.883, "mean_absolute_difference_as_percent_of_the_mean_size": 57.6, "mean_absolute_difference_in_changes_between_members_as_percent_of_their_mean_size": 18.6}, "B2GP-PLYP-D3(BJ) against ωB97M-V": {"on_each_member's_sign": {"agree": 3, "disagree": 0}, "on_each_pair's_order": {"agree": 3, "disagree": 0}, "mean_difference": 0.553, "mean_absolute_difference_as_percent_of_the_mean_size": 36.1, "mean_absolute_difference_in_changes_between_members_as_percent_of_their_mean_size": 14.6}, "CCSD(T) against ωB97M-V": {"on_each_member's_sign": {"agree": 3, "disagree": 0}, "on_each_pair's_order": {"agree": 3, "disagree": 0}, "mean_difference": 0.24, "mean_absolute_difference_as_percent_of_the_mean_size": 15.7, "mean_absolute_difference_in_changes_between_members_as_percent_of_their_mean_size": 9.6}}}]}